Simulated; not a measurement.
{"formula": "GeAsS", "space_group": "Pnna", "property": "electric field gradients and quadrupole couplings", "method": {"name": "r²SCAN+rVV10", "program": "dft", "known_error": "In our tests on 74 crystals, 83 quadrupole couplings of various elements lay typically 10% from the measured ones, and within 25% four times in five, though small ones can be far off."}, "notes": ["The gradients are for atoms at rest. Vzz is the tensor's principal value of largest size. A coupling is the size of eQVzz/h, for the isotope's tabulated quadrupole moment Q (Stone, IAEA, INDC(NDS)-0833, 2021). A site's number counts its element's sites in the structure's order.", "The remaining notes are on the crystal's structure and ground state.", "The gap in r²SCAN+rVV10 is typically 20 to 30% too narrow, by our tests."], "caution": "Some of these results are doubtful; see the notes after them.", "structure": {"cell": {"a": 4.981, "b": 10.004, "c": 11.635}, "sites": [["Ge", "4c", 0.25, 0, 0.2373], ["Ge", "4d", 0.6909, 0.25, 0.25], ["As", "8e", 0.0814, 0.5897, 0.8751], ["S", "8e", 0.0743, 0.651, 0.3811]], "relaxed_in": "r²SCAN+rVV10", "starting_structure": "a guess, made by putting other elements into another crystal's structure, and relaxing or resizing it with learned potentials"}, "values": {"sites": {"Ge1": {"Vzz_1e21_V_per_m2": -2.95, "asymmetry": 0.96, "isotope": "73Ge", "quadrupole_coupling_size_MHz": 14.0, "highest_NQR_line_MHz": 2.14}, "Ge2": {"Vzz_1e21_V_per_m2": -5.28, "asymmetry": 0.52, "isotope": "73Ge", "quadrupole_coupling_size_MHz": 25.0, "highest_NQR_line_MHz": 4.08}, "As": {"Vzz_1e21_V_per_m2": -13.9, "asymmetry": 0.52, "Vzz_axis": "at 64° to its shortest bond (to Ge)", "isotope": "75As", "quadrupole_coupling_size_MHz": 104, "highest_NQR_line_MHz": 54.4}, "S": {"Vzz_1e21_V_per_m2": -15.9, "asymmetry": 0.44, "isotope": "33S", "quadrupole_coupling_size_MHz": 26.7, "highest_NQR_line_MHz": 13.8}}}, "ground_state": {"method": "r²SCAN+rVV10", "program": "dft", "energy_above_hull_meV_per_atom": 0, "magnetic_order": "none"}, "notes_on_the_results": {"notes": ["By Löwdin's projections, As's p orbital along the axis of Vzz holds 1.30 electrons, and the two across it 1.00 each on average. These counts move charge from anions to cations, so they compare only between sites with like neighbours, and to about 0.03 electron. In our tests such counts followed large changes of a gradient, but not always those of about 10%.", "Where the asymmetry is near 1, Vzz's sign and axis say little."]}, "run_times": {"this_property": ["r²SCAN+rVV10 single point with electric field gradients (24 atoms, 72 k-points): 15 s on 16 vCPUs (AMD EPYC).", "r²SCAN+rVV10 single point (24 atoms, 72 k-points): 17 s on 16 vCPUs (AMD EPYC).", "Together these used 8.5 vCPU-minutes."]}}